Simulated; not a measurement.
{"title": "First ligand exchange, on α-cristobalite SiO₂(101) with 4.9 single silanols per nm²: AlMe₂Cl monomer binds at O–H and loses Me as CH₄", "sort": "first ligand exchange", "process": "Steps of this sort occur in a precursor's half-cycle of atomic layer deposition. These molecules and this surface are one of many combinations that were calculated for comparison, and need not be a working process.", "equation": "O–H* + AlMe₂Cl → O–AlMeCl* + CH₄", "notation": "A star marks what is bound to the surface. Me is methyl. AlMe₂Cl arrives as a monomer. Such compounds can form dimers or chains, and the energies leave out what it takes to part those.", "surface": "α-cristobalite SiO₂(101) with 4.9 single silanols per nm²", "molecules": ["AlMe₂Cl, chlorodimethylaluminium (DMAC)", "CH₄, methane"], "series": [{"series": "on several surfaces: AlMe₂Cl monomer binds at X–H and loses Me as CH₄", "what_changes": "the surface", "here": "α-cristobalite SiO₂(101) with 4.9 single silanols per nm²"}, {"series": "on α-cristobalite SiO₂(101) with 4.9 single silanols per nm²: MMe₂Cl binds at O–H and loses Me as CH₄", "what_changes": "the central atom M", "here": "Al (monomer)"}, {"series": "on α-cristobalite SiO₂(101) with 4.9 single silanols per nm²: AlClL₂ binds at O–H and loses L as HL", "what_changes": "the ligand L", "here": "Me (monomer)"}, {"series": "on α-cristobalite SiO₂(101) with 4.9 single silanols per nm²: a precursor of Al binds at O–H and loses Me as CH₄", "what_changes": "the rest of the precursor", "here": "AlMe₂Cl monomer"}, {"series": "on α-cristobalite SiO₂(101) with 4.9 single silanols per nm²: AlMe₂Cl monomer binds at O–H and loses L as HL", "what_changes": "which ligand L reacts", "here": "Me"}], "method": {"slab": "The slab was cut from the bulk crystal, with two sheets of tetrahedra. Its lowest layers are held at the bulk's places, and their cut bonds are capped with H. Its top was annealed with the learned potential PET-MAD-S 1.6, and r²SCAN+rVV10 then chose among several forms. The cell has r²SCAN+rVV10's own lattice constants. For this record DFT relaxed all but the 40 held atoms of the slab's 112 (Si₃₂H₁₆O₆₄), in a periodic cell of 12.86 by 12.86 Å at 99° (1.63 nm²) that is 25 Å high.", "dft": "Plane-wave PAW DFT in our DFT code, with a cutoff of 540 eV (around which the plane waves fade out), the Γ point alone, Gaussian smearing of 0.01 eV and a dipole correction. Each gas is one molecule in a box, at the same cutoff. Structures were converged on r²SCAN+rVV10's own forces, to 0.03 eV/Å unless a doubt says otherwise, by our optimiser, in which a learned potential only chooses the next point. Each energy is then a single point with a search for lower electronic states, magnetic ones included. The values in HSE06-D3(BJ), rev-vdW-DF2, RPBE and ωB97M-V are such single points on r²SCAN+rVV10's structures, and not those methods' own minima or saddles. RPBE has no dispersion term, so can put a state that dispersion binds, as it does a large adsorbed molecule, far too high.", "search": "Paths were searched with the potential PET-MAD (PET-MAD-S 1.6, learned from r²SCAN without spin), with D3(BJ) added. From 16 choices of reacting atoms it relaxed 224 poses with the bonds half made, tried to climb from 32 of them to saddles, and drove the bonds from 20 other starts, and found 50 paths, repeats included. The choices were of these sorts: at an OH bonded to one Si, with that group's own hydrogen; at an OH bonded to one Si, with the proton of a neighbour, an OH bonded to one Si; at an OH bonded to one Si, with that group's own hydrogen, from a start that also touches an OH bonded to one Si. A second learned potential made 182 further searches for saddles and relaxed 200 poses of the adsorbed gas. The path that is given began as the second potential's proposal. 8 of the lowest paths were then tried in DFT. The record gives one that runs downhill from the gas if there is one, and otherwise the lowest, preferring those without side reactions. Each saddle has a negative curvature in DFT, and was followed down on both sides. A lower path, or another reaction altogether, may exist. Any barrier between the gas and the path's start wasn't searched for in DFT.", "clusters": "A value “on a cluster” is the slab's in ωB97M-V, plus the named method's less ωB97M-V's on C2H14AlClO2Si2, which is cut from each structure around the reacting atoms, with H on its 6 cut bonds. A gas is its own cluster. Those runs are our DFT code's, all-electron and scalar-relativistic, with the functionals in x2c-TZVPPall with added diffuse functions, and with no counterpoise correction. CCSD(T) is on restricted Hartree–Fock orbitals, with a frozen core and frozen natural orbitals, in x2c-TZVPPall, and MP2 adds the step to x2c-QZVPPall with diffuse functions, without extrapolating. Whatever the cluster leaves out, such as most of a molecule's binding by dispersion, stays the hybrid's. As a test of the cut, the change from r²SCAN+rVV10 to ωB97M-V in the barrier differs by 0.01 eV between cluster and slab, or 2% of that value.", "zero_point_terms": "They are harmonic, from the vibrations of 13 atoms at and around the reacting bonds, with all the others held. Each is for r²SCAN+rVV10's own states, and needn't suit a method whose value is between others.", "warnings": "The optimiser's points go through the program's interface for dynamics, which can warn of a trajectory's energy whenever the search jumps to an unrelated structure. A real change of electronic state at a given structure shows against its single point, and is then listed as a doubt."}, "known_errors": ["This sort of step missed our check against measurements. Against 4 measured apparent activation energies, of silanes with silica's OH and of water with Al–CH₃, with zero-point terms added, r²SCAN+rVV10 was off by 0.27 eV on average (31% of their mean size), and too low in 2. On the same structures the error was 0.26 eV (30%) in HSE06-D3(BJ), 0.28 eV (33%) in rev-vdW-DF2, 0.48 eV (56%) in RPBE. Of 5 differences over 0.3 eV between those cases, r²SCAN+rVV10 had the right sign in 3, and was off by 0.45 eV (55%) on average. One reference was measured in supercritical CO₂, and one is our slope through two measured rates. No barrier of a metal precursor, or on a nitride, was checked. As a rough test of energies, one molecule's ligand exchanges in r²SCAN+rVV10 released this share of a whole cycle's measured heat, which includes the film's condensation: 72% for Al₂O₃.", "In 97 random steps of this kind, searched with one potential, a second search with twice the tries found a path more than 0.1 eV lower, or one with no barrier, in 16, where barriers averaged 0.9 eV. Three slower ones hadn't ended, and neither search can find a mechanism that wasn't among its routes.", "On our structures, mostly of non-metals, VASP's single points repeated 133 of r²SCAN+rVV10's barriers to 0.008 eV on average (1% of their mean size), and 159 reaction energies to 0.012 eV (1%). A finer k-mesh moved such values by under 0.01 eV on average (under 1%), and by 0.17 eV at most.", "Energies are electronic ones, extrapolated to no smearing, with no zero-point, thermal or entropy terms and no spin–orbit coupling. They hold for this slab and coverage, and the slab's size wasn't varied for this case."], "reacting_bonds": {"site_and_mechanism": "at an OH bonded to one Si, with that group's own hydrogen", "bonds_to_form": ["H102–C118", "Al113–O98"], "bonds_to_break": ["O98–H102", "Al113–C118"]}, "outcome": "One saddle was found on the path.", "values": [{"quantity": "barrier", "definition": "The energy of the saddle less that of the adsorbed complex. The path itself starts 0.07 eV above the latter, and no barrier between those two was calculated.", "eV": {"r²SCAN+rVV10": 0.67, "CCSD(T) on a cluster": 0.85, "HSE06-D3(BJ)": 0.7, "rev-vdW-DF2": 0.65, "RPBE": 0.55, "ωB97M-V": 0.83}, "agreement": "The slab's 4 methods with dispersion span 0.18 eV, or 27% of r²SCAN+rVV10's value.", "zero_point_term_to_add_eV": {"r²SCAN+rVV10": -0.12}}, {"quantity": "saddle's energy from the gas", "definition": "The energy of the saddle less that of the reactants apart. It's negative where the saddle lies below the gas's level.", "eV": {"r²SCAN+rVV10": -0.78, "CCSD(T) on a cluster": -0.57, "HSE06-D3(BJ)": -0.79, "rev-vdW-DF2": -0.63, "RPBE": 0.05, "ωB97M-V": -0.58}, "agreement": "The slab's 4 methods with dispersion agree on the sign, and span 0.21 eV, or 27% of r²SCAN+rVV10's value. RPBE, without dispersion, has the opposite sign to r²SCAN+rVV10.", "zero_point_term_to_add_eV": {"r²SCAN+rVV10": -0.06}}, {"quantity": "reverse barrier", "definition": "The energy of the saddle less that of the path's end.", "eV": {"r²SCAN+rVV10": 2.23, "CCSD(T) on a cluster": 2.45, "HSE06-D3(BJ)": 2.16, "rev-vdW-DF2": 2.13, "RPBE": 1.97, "ωB97M-V": 2.36}, "agreement": "The slab's 4 methods with dispersion span 0.23 eV, or 10% of r²SCAN+rVV10's value.", "zero_point_term_to_add_eV": {"r²SCAN+rVV10": -0.12}}, {"quantity": "adsorption energy", "definition": "The energy of the adsorbed complex less that of the reactants apart. It's negative where the gas binds, before it reacts. Only places near the reacting sites were searched.", "eV": {"r²SCAN+rVV10": -1.44, "CCSD(T) on a cluster": -1.42, "HSE06-D3(BJ)": -1.49, "rev-vdW-DF2": -1.27, "RPBE": -0.5, "ωB97M-V": -1.4}, "agreement": "The slab's 4 methods with dispersion agree on the sign, and span 0.22 eV, or 15% of r²SCAN+rVV10's value. RPBE, without dispersion, has the same sign as r²SCAN+rVV10.", "zero_point_term_to_add_eV": {"r²SCAN+rVV10": 0.06}}, {"quantity": "reaction energy", "definition": "The energy of the products apart less that of the reactants apart. It's negative where the step releases energy. The surface after was relaxed from this path's end, and may not be in its lowest form.", "eV": {"r²SCAN+rVV10": -2.84, "CCSD(T) on a cluster": -2.85, "HSE06-D3(BJ)": -2.77, "rev-vdW-DF2": -2.61, "RPBE": -2.04, "ωB97M-V": -2.77}, "agreement": "The slab's 4 methods with dispersion agree on the sign, and span 0.23 eV, or 8% of r²SCAN+rVV10's value. RPBE, without dispersion, has the same sign as r²SCAN+rVV10.", "zero_point_term_to_add_eV": {"r²SCAN+rVV10": 0.03}}, {"quantity": "reaction energy before anything leaves", "definition": "The energy of the path's end less that of the reactants apart.", "eV": {"r²SCAN+rVV10": -3.0, "CCSD(T) on a cluster": -3.02, "HSE06-D3(BJ)": -2.95, "rev-vdW-DF2": -2.75, "RPBE": -1.92, "ωB97M-V": -2.94}, "agreement": "The slab's 4 methods with dispersion agree on the sign, and span 0.25 eV, or 8% of r²SCAN+rVV10's value. RPBE, without dispersion, has the same sign as r²SCAN+rVV10.", "zero_point_term_to_add_eV": {"r²SCAN+rVV10": 0.06}}, {"quantity": "desorption energy of what leaves", "definition": "The energy of the products apart less that of the path's end. It includes the surface's relaxation afterwards, and no barrier to it was searched for.", "eV": {"r²SCAN+rVV10": 0.16, "CCSD(T) on a cluster": 0.17, "HSE06-D3(BJ)": 0.18, "rev-vdW-DF2": 0.14, "RPBE": -0.12, "ωB97M-V": 0.17}, "agreement": "The slab's 4 methods with dispersion agree on the sign, and span 0.04 eV, or 25% of r²SCAN+rVV10's value. RPBE, without dispersion, has the opposite sign to r²SCAN+rVV10.", "zero_point_term_to_add_eV": {"r²SCAN+rVV10": -0.03}}], "rate_constants": {"about": "log₁₀ of rates in s⁻¹ over one saddle at one site, by harmonic transition-state theory. Each takes its method's energies, and r²SCAN+rVV10's quantum vibrations of the atoms that the zero-point terms cover, with those under 50 cm⁻¹ raised to that. The spread is that of the methods with dispersion. It isn't the whole error, since tunnelling, other paths, anharmonic motion and the other atoms' entropy are left out. None is given where a barrier is too low for the theory, or from a molecule that the method binds by under 3kT. They haven't been checked against measurements, and aren't rates of growth or etching.", "tables": [{"of": "From the gas over the saddle. It's for a free site and an ideal gas at 1 Torr, and holds while adsorbed molecules mostly desorb again. None is given where they would mostly fill the site.", "rates": [{"celsius": 400, "log10_per_second": {"r²SCAN+rVV10": null, "CCSD(T) on a cluster": 4.6, "HSE06-D3(BJ)": null, "rev-vdW-DF2": null, "RPBE": 0.0, "ωB97M-V": null}}]}, {"of": "From the adsorbed complex over the saddle. The molecule can desorb instead, so this doesn't rank gases by how readily they react.", "rates": [{"celsius": 100, "log10_per_second": {"r²SCAN+rVV10": 5.7, "CCSD(T) on a cluster": 3.3, "HSE06-D3(BJ)": 5.3, "rev-vdW-DF2": 6.0, "RPBE": 7.3, "ωB97M-V": 3.6}, "spread_in_decades": 2.7}, {"celsius": 200, "log10_per_second": {"r²SCAN+rVV10": 7.4, "CCSD(T) on a cluster": 5.4, "HSE06-D3(BJ)": 7.0, "rev-vdW-DF2": 7.6, "RPBE": 8.6, "ωB97M-V": 5.6}, "spread_in_decades": 2.2}, {"celsius": 300, "log10_per_second": {"r²SCAN+rVV10": 8.4, "CCSD(T) on a cluster": 6.8, "HSE06-D3(BJ)": 8.1, "rev-vdW-DF2": 8.6, "RPBE": 9.4, "ωB97M-V": 7.0}, "spread_in_decades": 1.8}, {"celsius": 400, "log10_per_second": {"r²SCAN+rVV10": 9.2, "CCSD(T) on a cluster": 7.8, "HSE06-D3(BJ)": 8.9, "rev-vdW-DF2": 9.3, "RPBE": 10.0, "ωB97M-V": 8.0}, "spread_in_decades": 1.5}]}, {"of": "Backwards from the path's end over the saddle. The molecule can desorb instead, so this doesn't rank gases by how readily they react.", "rates": [{"celsius": 100, "log10_per_second": {"r²SCAN+rVV10": -16.4, "CCSD(T) on a cluster": -19.5, "HSE06-D3(BJ)": -15.5, "rev-vdW-DF2": -15.1, "RPBE": null, "ωB97M-V": -18.3}, "spread_in_decades": 4.4}, {"celsius": 200, "log10_per_second": {"r²SCAN+rVV10": -10.5, "CCSD(T) on a cluster": -12.9, "HSE06-D3(BJ)": -9.7, "rev-vdW-DF2": null, "RPBE": null, "ωB97M-V": -11.9}}]}]}, "notes": ["A separate search over sites and conformers found no product of this equation alone that lies more than 0.05 eV below this path's."], "states": {"about": "All of these are r²SCAN+rVV10's, unless a key names another method. An atom's number is its place in the cell, and a bonded neighbour is any atom within about 1.3 times the sum of the covalent radii, which at a saddle can be a mere contact. Energies count from the surface before the step, with any arriving gas far away. An imaginary wavenumber is from DFT's curvature along a direction that the optimiser's model gave, so its size is a lower limit. Stiff vibrations are the harmonic ones above 1300 cm⁻¹, of the atoms around the reacting bonds alone. A slab's gap and edges are those of the whole thin slab at its k-points, surface states and underside included, so they aren't the material's own. Where a molecule has no bound empty level, its LUMO is a state of its box. The dipole is the whole cell's, and is positive where its positive end is on top.", "in_order": [{"state": "the surface before the step", "is": "a minimum", "lengths_Å": {"O98–H102": 0.97}, "stiff_vibrations_per_cm": [3729], "bonded_neighbours_Å": {"O98": "H102 0.97, Si74 1.63", "H102": "O98 0.97"}, "bader_charges_e": {"O98": -1.46, "H102": 0.62}, "gap_eV": {"r²SCAN+rVV10": 6.72, "HSE06-D3(BJ)": 7.77}, "band_edges_from_the_vacuum_eV": {"r²SCAN+rVV10": {"highest_filled": -8.31, "lowest_empty": -1.59}, "HSE06-D3(BJ)": {"highest_filled": -9.17, "lowest_empty": -1.4}}, "dipole_e_Å": -0.08}, {"state": "the arriving gas", "is": "a molecule of AlC₂H₆Cl", "lengths_Å": {"Al113–C118": 1.94}, "bonded_neighbours_Å": {"Al113": "C118 1.94, C114 1.94, Cl122 2.11", "C118": "H119 1.09, H120 1.09, H121 1.09, Al113 1.94"}, "bader_charges_e": {"Al113": 2.36, "C118": -0.77}, "homo_lumo_gap_eV": {"r²SCAN+rVV10": 5.82, "HSE06-D3(BJ)": 6.49}}, {"state": "the adsorbed complex", "is": "a minimum off the path, the lowest that was found with the gas whole, which may lie at another site", "energy_eV": -1.44, "lengths_Å": {"Al113–C118": 1.95, "Al113–O98": 1.94, "Al113–H102": 2.46}, "bonded_neighbours_Å": {"O98": "H102 0.99, Si74 1.68, Al113 1.94", "H102": "O98 0.99", "Al113": "O98 1.94, C118 1.95, C114 1.95, Cl122 2.21", "C118": "H120 1.09, H121 1.09, H119 1.10, Al113 1.95"}, "bader_charges_e": {"O98": -1.54, "H102": 0.66, "Al113": 2.43, "C118": -0.74, "sum over the atoms from the gas": 0.06}, "gap_eV": {"r²SCAN+rVV10": 4.87, "HSE06-D3(BJ)": 5.71}, "dipole_e_Å": -0.36}, {"state": "the path's start", "is": "a minimum", "energy_eV": -1.38, "lengths_Å": {"H102–C118": 3.0, "Al113–O98": 1.94, "O98–H102": 0.98, "Al113–C118": 1.96}}, {"state": "the saddle", "is": "a saddle", "energy_eV": -0.78, "lengths_Å": {"H102–C118": 1.53, "Al113–O98": 1.84, "O98–H102": 1.16, "Al113–C118": 2.07}, "angles_deg": {"O98–H102–C118": 149, "Al113–C118–H102": 58, "H102–O98–Al113": 70, "C118–Al113–O98": 83}, "imaginary_wavenumber_per_cm": 1071, "bonded_neighbours_Å": {"O98": "H102 1.16, Si74 1.64, Al113 1.84", "H102": "O98 1.16, Al113 1.81", "Al113": "H102 1.81, O98 1.84, C114 1.93, C118 2.07, Cl122 2.17", "C118": "H120 1.09, H121 1.09, H119 1.10, Al113 2.07"}, "bader_charges_e": {"O98": -1.58, "H102": 0.52, "Al113": 2.45, "C118": -0.72}, "gap_eV": {"r²SCAN+rVV10": 5.91, "HSE06-D3(BJ)": 6.72}, "dipole_e_Å": 0.01}, {"state": "the path's end", "is": "a minimum", "energy_eV": -3.0, "lengths_Å": {"H102–C118": 1.09, "Al113–O98": 1.73, "O98–H102": 2.62, "Al113–C118": 4.16}, "bonded_neighbours_Å": {"O98": "Si74 1.59, Al113 1.73", "H102": "C118 1.09", "Al113": "O98 1.73, O105 1.95, C114 1.94, Cl122 2.15", "C118": "H119 1.09, H102 1.09, H120 1.09, H121 1.09"}, "bader_charges_e": {"O98": -1.69, "H102": 0.0, "Al113": 2.5, "C118": 0.0}, "gap_eV": {"r²SCAN+rVV10": 5.77, "HSE06-D3(BJ)": 6.62}, "dipole_e_Å": -0.21, "other_bonds_since_the_reactants": "O105–Al113 formed"}, {"state": "the surface after the step", "is": "a minimum", "lengths_Å": {"Al113–O98": 1.73}, "stiff_vibrations_per_cm": [1454, 1458, 3007, 3075, 3087], "bonded_neighbours_Å": {"O98": "Si74 1.59, Al113 1.73", "Al113": "O98 1.73, O105 1.95, C114 1.94, Cl122 2.15"}, "bader_charges_e": {"O98": -1.69, "Al113": 2.5}, "gap_eV": {"r²SCAN+rVV10": 5.76, "HSE06-D3(BJ)": 6.62}, "band_edges_from_the_vacuum_eV": {"r²SCAN+rVV10": {"highest_filled": -7.5, "lowest_empty": -1.74}, "HSE06-D3(BJ)": {"highest_filled": -8.16, "lowest_empty": -1.55}}, "dipole_e_Å": -0.22, "other_bonds_since_the_reactants": "O105–Al113 formed"}, {"state": "the leaving gas", "is": "a molecule of CH₄", "lengths_Å": {"H102–C118": 1.09}, "bonded_neighbours_Å": {"H102": "C118 1.09", "C118": "H120 1.09, H119 1.09, H121 1.09, H102 1.09"}, "bader_charges_e": {"H102": -0.01, "C118": 0.02}, "homo_lumo_gap_eV": {"r²SCAN+rVV10": 9.74, "HSE06-D3(BJ)": 10.18}}]}, "structures": {"about": "Positions in Å of the reacting groups and the atoms that hold them, with the vacuum along +z. The slab is periodic in its plane, so two bonded atoms may be printed a cell apart. The minima and saddles are r²SCAN+rVV10's.", "the path's start": "Si74 1.17 10.64 12.27; O98 1.22 11.49 13.72; H102 1.11 12.46 13.65; O105 4.87 11.36 14.14; Al113 1.14 11.11 15.62; C114 1.64 9.24 15.78; H115 1.71 8.94 16.82; H116 2.61 9.04 15.32; H117 0.91 8.58 15.30; C118 -0.60 11.91 16.05; H119 -0.58 12.97 15.78; H120 -0.86 11.86 17.11; H121 -1.41 11.42 15.50; Cl122 2.75 12.52 16.20", "the saddle": "Si74 1.20 10.56 12.31; O98 1.21 11.22 13.81; H102 0.27 11.48 14.44; O105 4.92 11.39 14.15; Al113 1.61 11.16 15.61; C114 2.25 9.47 16.29; H115 2.24 9.43 17.38; H116 3.27 9.27 15.97; H117 1.63 8.64 15.92; C118 -0.38 11.68 15.80; H119 -1.20 11.84 15.08; H120 -0.35 12.61 16.38; H121 -0.75 10.87 16.44; Cl122 2.83 12.89 16.08", "the path's end": "Si74 1.27 10.63 12.40; O98 1.69 11.25 13.81; H102 -0.46 12.24 14.94; O105 4.64 11.37 14.06; Al113 2.94 11.31 15.00; C114 3.15 9.76 16.15; H115 2.53 9.84 17.04; H116 4.17 9.61 16.50; H117 2.83 8.85 15.63; C118 -1.13 11.88 15.71; H119 -2.16 12.10 15.44; H120 -0.89 12.36 16.66; H121 -1.00 10.80 15.81; Cl122 2.97 13.25 15.93"}, "run_times": ["search for the step's paths with the learned potential PET-MAD and D3(BJ) (122 atoms): 4,148 s on 16 vCPUs (AMD EPYC).", "first guesses at the step's saddles with the learned potential PET-MAD and D3(BJ) (122 atoms): 319 s on 16 vCPUs (Intel Xeon).", "searches for saddles and their ends with a learned potential, and not DFT, 3 runs (122 atoms): 35 to 259 s each on one shared H100.", "turning groups about their bonds, with no energies: 2 s on 4 vCPUs (AMD EPYC).", "relaxations with a learned potential, and not DFT, 2 runs (117 to 122 atoms): 35 to 44 s each on one shared H100.", "checks of the proposed structures with the learned potential PET-MAD and D3(BJ), 2 runs (122 atoms): 39 to 364 s each on 8 vCPUs (AMD EPYC, Intel Xeon).", "r²SCAN+rVV10 relaxation in our DFT code, with the learned potential PET-MAD choosing the steps, 11 runs (112 to 122 atoms): 32 to 72 s each on 16 vCPUs (AMD EPYC).", "r²SCAN+rVV10 single point in our DFT code, with a search for lower electronic states, 14 runs (112 to 122 atoms): 43 to 140 s each on 16 vCPUs (AMD EPYC, Intel Xeon).", "r²SCAN+rVV10 relaxation of a molecule in our DFT code, with the learned potential PET-MAD choosing the steps, 3 runs (5 to 10 atoms): 18 to 28 s each on 8 vCPUs (AMD EPYC).", "r²SCAN+rVV10 single point of a molecule in our DFT code, with a search for lower electronic states, 3 runs (5 to 10 atoms): 19 to 28 s each on 8 vCPUs (AMD EPYC).", "r²SCAN+rVV10 search for saddles and their ends in our DFT code, with the learned potential PET-MAD choosing the steps (122 atoms): 1,087 s on 16 vCPUs (AMD EPYC).", "search for the lowest product with the learned potential PET-MAD and D3(BJ) (122 atoms): 729 s on 16 vCPUs (AMD EPYC).", "rev-vdW-DF2 single point of a molecule in our DFT code, with a search for lower electronic states, 2 runs (5 to 10 atoms): 17 to 33 s each on 8 vCPUs (AMD EPYC).", "RPBE single point of a molecule in our DFT code, with a search for lower electronic states, 2 runs (5 to 10 atoms): 7 to 11 s each on 8 vCPUs (AMD EPYC).", "HSE06-D3(BJ) single point of a molecule in our DFT code, with a search for lower electronic states, 2 runs (5 to 10 atoms): 14 to 23 s each on 8 vCPUs (AMD EPYC).", "ωB97M-V single point of a molecule in our DFT code, with a search for lower electronic states, 2 runs (5 to 10 atoms): 47 to 60 s each on 8 vCPUs (AMD EPYC).", "rev-vdW-DF2 single point in our DFT code, with a search for lower electronic states (112 atoms): 30 s on 16 vCPUs (AMD EPYC).", "RPBE single point in our DFT code, with a search for lower electronic states (112 atoms): 18 s on 16 vCPUs (AMD EPYC).", "HSE06-D3(BJ) single point in our DFT code, with a search for lower electronic states (112 atoms): 16 s on one H200.", "ωB97M-V single point in our DFT code, with a search for lower electronic states (112 atoms): 26 s on one H200.", "rev-vdW-DF2 single points on 4 structures in our DFT code, with a search for lower electronic states (122 atoms): 232 s on 16 vCPUs (AMD EPYC).", "RPBE single points on 4 structures in our DFT code, with a search for lower electronic states (122 atoms): 131 s on 16 vCPUs (AMD EPYC).", "HSE06-D3(BJ) single points on 4 structures in our DFT code, with a search for lower electronic states (122 atoms): 64 s on one H200.", "ωB97M-V single points on 4 structures in our DFT code, with a search for lower electronic states (122 atoms): 103 s on one H200.", "r²SCAN+rVV10 force constants by finite differences in our DFT code, 5 runs (112 to 122 atoms): 118 to 1,383 s each on 16 vCPUs (AMD EPYC, Intel Xeon).", "r²SCAN+rVV10 force constants by finite differences in our DFT code, 2 runs (5 to 10 atoms): 91 to 181 s each on 8 vCPUs (AMD EPYC).", "single points of a molecule or a capped cluster in HSE06-D3(BJ), ωB97M-V, r²SCAN+rVV10, in a triple-zeta basis, in our DFT code, 7 runs (5 to 22 atoms): 5 to 24 s each on 8 vCPUs (AMD EPYC).", "CCSD(T) of a molecule or a capped cluster in a triple-zeta basis, with MP2 in a quadruple-zeta one, in our DFT code, 3 runs (5 to 12 atoms): 8 to 44 s each on 8 vCPUs (AMD EPYC).", "CCSD(T) of a molecule or a capped cluster in a triple-zeta basis, with MP2 in a quadruple-zeta one, in our DFT code, 4 runs (17 to 22 atoms): 57 to 148 s each on 16 vCPUs (AMD EPYC, Intel Xeon)."]}